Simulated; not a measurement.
{"formula": "Rh3In2Sn", "space_group": "P-3m1", "property": "Mössbauer parameters", "of": {"nucleus": "119Sn"}, "method": {"name": "r²SCAN", "program": "dft", "known_error": "In our tests its isomer shifts missed 27 measured ones by 0.12 mm/s on average, and its splittings were typically a quarter off, and too large for tin(II)."}, "notes": ["The parameters are for atoms at rest. Velocities are for the γ ray of 23.87 keV. The splitting has the sign of eQVzz, for the excited level's tabulated quadrupole moment Q of −132 mb (Stone, IAEA, INDC(NDS)-0833, 2021).", "The hyperfine field rests on the calculated magnetic order, leaves out its orbital and dipolar parts, and isn't given as a value. At Sb in Pd₂MnSb it was 15% too large (Phys. Rev. C 13, OSTI 7362589).", "The isomer shift is against CaSnO₃ or SnO₂, from the density at the nucleus by a straight line that is fitted to the measured shifts of 27 sites. How well it ranks similar crystals hasn't been tested.", "Spin–orbit coupling is left out, which can move the gradients at and beside In and Sn. In our tests it moved some heavy elements' by next to nothing, and Bi's in Bi₂Se₃ by over half.", "The gradients are those of the magnetic state, whose order, uneven filling of the orbitals or slight distortion can give a site a gradient or an asymmetry that the structure's symmetry forbids."], "caution": "The crystal's structure or ground state is in some doubt; see the notes after the results.", "structure": {"cell": {"a": 4.544, "c": 5.571}, "sites": [["Rh", "1a", 0, 0, 0], ["Rh", "2d", "1/3", "2/3", 0.3443], ["In", "2d", "1/3", "2/3", 0.8418], ["Sn", "1b", 0, 0, 0.5]], "relaxed_in": "r²SCAN", "starting_structure": "a calculated one from the Alexandria database"}, "values": {"sites": {"Sn": {"isomer_shift_mm_per_s": 1.31, "quadrupole_splitting_mm_per_s": -0.15, "Vzz_1e21_V_per_m2": 1.79, "asymmetry": 0, "Vzz_axis": "along c (towards a neighbouring Rh)", "contact_hyperfine_field_T": null}}}, "ground_state": {"method": "r²SCAN", "program": "dft", "energy_above_hull_meV_per_atom": 58, "magnetic_order": "ferromagnetic", "kind_of_order_is_decided_in_this_method": false}, "notes_on_the_results": {"notes": ["At Sn the calculation gives a contact hyperfine field of +9.6 T, counted as positive along the crystal's net spin moment.", "By Löwdin's projections, Sn's valence shell holds 1.19 s and 2.57 p electrons, of which the p orbital along the axis of Vzz holds 0.84 electrons, and the two across it 0.86 each on average. These counts move charge from anions to cations, so they compare only between sites with like neighbours, and to about 0.03 electron. In our tests an imbalance of under 0.2 electron followed the gradient poorly. In a few test crystals an s electron was worth about +3.6 mm/s of shift, and a p electron −0.4.", "The remaining notes are on the crystal's structure and ground state.", "The magnetic order is undecided, since the lowest states are too close to rank with confidence. DFT often gives a metal weak moments that the real one lacks, so this one's may not be real."]}, "run_times": {"this_property": ["r²SCAN single point with electric field gradients, 2 runs (6 atoms, spin-polarised): 43 s (2,304 k-points) and 51 s (3,888 k-points) on 16 vCPUs (AMD EPYC).", "r²SCAN single point (6 atoms, 972 k-points, spin-polarised): 71 s on 4 vCPUs (AMD EPYC).", "Together these used 30 vCPU-minutes."]}}